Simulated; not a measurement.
{"formula": "Ba2Sn", "space_group": "Pnma", "property": "phonon spectrum", "method": {"name": "harmonic phonons by finite displacements in r²SCAN", "program": "The DFT code for the forces and phonopy 4.13 for the interpolation, with our own scripts for the force constants and sums", "known_error": "In our tests of r²SCAN on insulators without moments, the highest optical frequency at Γ, without any longitudinal shift, was typically 1.3% from the measured one (91 crystals) and the entropy at 298 K 1.2% (62), with nine in ten within about 6 and 4%, but one soft polar mode was 30% too low."}, "notes": ["The force constants are from frozen waves at 8 distinct wavevectors, on a superlattice that is at least 11 Å across. The softest waves were calculated again with more k-points.", "The sums over the modes are given whether or not the crystal survives to each temperature, and leave out anharmonicity and thermal expansion.", "An instability between the calculated wavevectors could be missed, as could a weak one to a uniform strain.", "The Debye temperature is that of a Debye spectrum with the same mean frequency, and can lie far from the usual one, which rests on the sound waves.", "The dispersion's lines are in the reciprocal axes of the conventional cell, and run from Γ up to the wave that doubles the primitive cell. A point with * is interpolated, which is least sure for the lowest branches, and can make a real mode imaginary. Without the LO–TO splitting, its longitudinal modes may be too low at ζ = 0, and any interpolated point is less sure.", "Wavevectors q are in the reciprocal axes of the conventional cell.", "The values leave out spin–orbit coupling."], "caution": "Some of these results are doubtful; see the notes after them.", "values": {"has_imaginary_modes": false, "highest_frequency_cm-1": 121, "optical_frequencies_at_gamma_cm-1": [34, 41, 42, 43, 46, 49, 50, 56, 59, 60, 62, 64, 64, 65, 66, 70, 71, 71, 82, 85, 86, 90, 90, 91, 94, 98, 100, 102, 106, 107, 108, 109, 110], "frequencies_at_zone_boundary_cm-1": {"q = (0, 0, 1/2)": [21, 21, 24, 24, 40, 40, 51, 51, 51, 51, 56, 56, 58, 58, 64, 64, 67, 67, 70, 70, 73, 73, 86, 86, 88, 88, 92, 92, 99, 99, 104, 104, 107, 107, 120, 120], "q = (1/2, 1/2, 0)": [24, 24, 24, 24, 48, 48, 48, 48, 52, 52, 52, 52, 59, 59, 59, 59, 71, 71, 71, 71, 86, 86, 86, 86, 90, 90, 90, 90, 102, 102, 102, 102, 109, 109, 109, 109], "q = (1/2, 0, 0)": [25, 25, 31, 31, 31, 31, 45, 45, 46, 46, 55, 55, 56, 56, 57, 57, 64, 64, 68, 68, 77, 77, 90, 90, 96, 96, 100, 100, 100, 100, 103, 103, 109, 109, 110, 110], "q = (1/2, 0, 1/2)": [25, 25, 32, 32, 37, 37, 42, 42, 52, 52, 53, 53, 58, 58, 62, 62, 67, 67, 69, 69, 72, 72, 77, 77, 94, 94, 97, 97, 101, 101, 102, 102, 111, 111, 117, 117], "q = (1/2, 1/2, 1/2)": [28, 28, 28, 28, 45, 45, 45, 45, 52, 52, 52, 52, 60, 60, 60, 60, 69, 69, 69, 69, 85, 85, 85, 85, 92, 92, 92, 92, 99, 99, 99, 99, 111, 111, 111, 111], "q = (0, 1/2, 1/2)": [33, 33, 42, 42, 45, 45, 47, 47, 48, 48, 53, 53, 64, 64, 64, 64, 68, 68, 71, 71, 81, 81, 81, 81, 90, 90, 93, 93, 99, 99, 105, 105, 106, 106, 112, 112], "q = (0, 1/2, 0)": [34, 34, 40, 40, 40, 40, 45, 45, 51, 51, 53, 53, 58, 58, 67, 67, 72, 72, 74, 74, 76, 76, 86, 86, 91, 91, 92, 92, 97, 97, 106, 106, 107, 107, 109, 109]}, "dispersion_cm-1": {"(ζ, 0, 0)": {"ζ = 0": [0, 0, 0, 34, 41, 42, 43, 46, 49, 50, 56, 59, 60, 62, 64, 64, 65, 66, 70, 71, 71, 82, 85, 86, 90, 90, 91, 94, 98, 100, 102, 106, 107, 108, 109, 110], "ζ = 1/4*": [14, 17, 23, 35, 35, 35, 42, 46, 48, 50, 54, 56, 58, 58, 59, 61, 66, 67, 67, 71, 74, 78, 87, 90, 91, 92, 95, 98, 101, 102, 102, 105, 106, 109, 110, 110], "ζ = 1/2": [25, 25, 31, 31, 31, 31, 45, 45, 46, 46, 55, 55, 56, 56, 57, 57, 64, 64, 68, 68, 77, 77, 90, 90, 96, 96, 100, 100, 100, 100, 103, 103, 109, 109, 110, 110]}, "(0, ζ, 0)": {"ζ = 0": [0, 0, 0, 34, 41, 42, 43, 46, 49, 50, 56, 59, 60, 62, 64, 64, 65, 66, 70, 71, 71, 82, 85, 86, 90, 90, 91, 94, 98, 100, 102, 106, 107, 108, 109, 110], "ζ = 1/4*": [20, 26, 34, 34, 40, 41, 45, 48, 48, 50, 55, 57, 59, 61, 64, 66, 69, 70, 72, 73, 75, 86, 86, 87, 87, 90, 90, 92, 99, 100, 102, 103, 108, 108, 109, 110], "ζ = 1/2": [34, 34, 40, 40, 40, 40, 45, 45, 51, 51, 53, 53, 58, 58, 67, 67, 72, 72, 74, 74, 76, 76, 86, 86, 91, 91, 92, 92, 97, 97, 106, 106, 107, 107, 109, 109]}, "(0, 0, ζ)": {"ζ = 0": [0, 0, 0, 34, 41, 42, 43, 46, 49, 50, 56, 59, 60, 62, 64, 64, 65, 66, 70, 71, 71, 82, 85, 86, 90, 90, 91, 94, 98, 100, 102, 106, 107, 108, 109, 110], "ζ = 1/4*": [11, 12, 22, 29, 35, 43, 47, 49, 50, 51, 56, 58, 60, 62, 62, 66, 66, 66, 67, 70, 74, 76, 84, 87, 88, 90, 92, 95, 98, 100, 103, 103, 105, 109, 113, 119], "ζ = 1/2": [21, 21, 24, 24, 40, 40, 51, 51, 51, 51, 56, 56, 58, 58, 64, 64, 67, 67, 70, 70, 73, 73, 86, 86, 88, 88, 92, 92, 99, 99, 104, 104, 107, 107, 120, 120]}}, "density_of_states": {"bin_width_cm-1": 10, "percent_of_modes": [0, 1, 5, 7, 12, 13, 12, 10, 9, 12, 14, 5, 0]}, "mean_frequency_cm-1": 71, "mean_frequency_by_element_cm-1": {"Ba": 66, "Sn": 80}, "debye_temperature_of_the_mean_frequency_K": 136, "widest_gap_cm-1": 0, "zero_point_energy_meV_per_atom": 13.2, "vibrational_free_energy_meV_per_atom": {"50 K": 11, "100 K": 0, "200 K": -38, "298 K": -89, "600 K": -288, "1000 K": -611}, "vibrational_entropy_J_per_K_mol_atoms": {"50 K": 13.5, "100 K": 27.7, "200 K": 44.1, "298 K": 53.9, "600 K": 71.2, "1000 K": 84.0}, "isochoric_heat_capacity_J_per_K_mol_atoms": {"50 K": 17.6, "100 K": 22.7, "200 K": 24.3, "298 K": 24.7, "600 K": 24.9, "1000 K": 24.9}, "isochoric_specific_heat_at_298_K_J_per_g_K": 0.188, "mean_on_site_force_constant_N_per_m": {"Ba": 41, "Sn": 50}, "rms_displacement_along_one_axis_at_298_K_Å": {"Ba": 0.15, "Sn": 0.14}, "rms_displacement_along_one_axis_at_0_K_Å": {"Ba": 0.047, "Sn": 0.046}, "rms_displacement_by_axis_at_298_K_Å": {"Ba": {"a": 0.155, "b": 0.152, "c": 0.143}, "Sn": {"a": 0.149, "b": 0.135, "c": 0.135}}}, "measured": ["Measured: standard entropy 126.8 J/(mol K) (298 K)."], "structure": {"cell": {"a": 8.816, "b": 5.672, "c": 10.656}, "sites": [["Ba", "4c", 0.0202, 0.25, 0.178], ["Ba", "4c", 0.1533, 0.25, 0.5795], ["Sn", "4c", 0.2491, 0.25, 0.8975]], "relaxed_in": "r²SCAN", "starting_structure": "a calculated one from the Materials Project"}, "ground_state": {"method": "r²SCAN", "program": "dft", "energy_above_hull_meV_per_atom": 0, "magnetic_order": "none"}, "notes_on_the_results": {"notes": ["With so small a gap the electrons are smeared by 0.15 eV, as a metal's are, which can put some of them across it.", "The band gap in r²SCAN is too small for Born charges, so the LO–TO splitting is left out near Γ, and the top of each band of modes may be too low. So may the highest frequency, and any gap between the bands may be too wide or not be real.", "The zone's boundary is listed only where a wave doubles the cell. The softest mode there has 71% of its kinetic energy on Ba and 29% on Sn, and moves the atoms mostly along b. Ba moves furthest.", "The spectrum has no gap wider than 6 cm⁻¹.", "The remaining notes are on the crystal's structure and ground state.", "In r²SCAN, a gap as narrow as this crystal's is often half the real one, or less."]}, "run_times": {"this_property": ["r²SCAN single point, 58 runs: from 19 s (12 atoms, 192 k-points) to 3.5 min (24 atoms, 192 k-points) on 16 vCPUs, summing to 86 min.", "phonopy, phonon spectrum and thermal properties from given force constants (12 atoms): 2 s on 4 vCPUs (AMD EPYC).", "phonopy, phonon density of states from given force constants (12 atoms): 1 s on 4 vCPUs (AMD EPYC).", "phonopy, phonon dispersion from given force constants (12 atoms): 3 s on 4 vCPUs (AMD EPYC).", "Together these used 23 vCPU-hours."]}}